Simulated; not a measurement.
{"material": "amorphous Ga₀.₆Be₀.₄O₀.₇₉N₀.₃₄ on GaN", "family": "amorphous insulators on GaN and silicon carbide", "design": {"channel": "GaN", "host": "Ga", "guest": "Be", "share": 0.4, "nitrogen": 0.3}, "what": "one periodic stack of amorphous Ga₀.₆Be₀.₄O₀.₇₉N₀.₃₄ and GaN(0001), with two interfaces", "formula": "Be28Ga162H18N146O61", "method": "Quenched from the melt with the learned potential PET-MAD, and partly relaxed in r²SCAN with the channel's inner planes held. The barriers use this stack's line-up, HSE06 edges for the channel, and dielectric-dependent PBE0 edges for the vibrating glass. The channel is two mirrored halves, whose backs are capped with hydrogen and face each other across a gap.", "check_against_measurements": {"summary": "Barriers for holes were compared with 18 photoemission values from three groups, mostly of simple oxides on GaN. A change of insulator within one group's values was 0.63 eV off, against 1.03 eV for predicting no change, but among the metal oxides alone it was hardly better than predicting no change. Barriers for electrons failed the same check (1.6 eV off, no better than no change), and oxynitrides, the interface's own dipole and the other properties are unchecked.", "properties": {"barrier for holes": {"bar": "missed, with an error in a change of 0.63 eV, where 0.5 was allowed and predicting no change gives 1.03", "least_change_taken_as_resolved": "0.65 eV"}}, "failed": {"barrier for electrons": "an error in a change of 1.63 eV, against a bar of 0.50 and 1.60 for predicting no change"}}, "known_limit": "Against 12 measured cases on GaN and SiC, ten of this method's conduction edges were within about 0.8 eV, as often high as low. MgO's was about 3 eV too low, and that of an oxide of Al and Ti 1.5 eV too high. So a change in the barrier for electrons between insulators was no better than predicting none.", "caveats": ["By our own rule, a cell is partly crystallised if its cations' strongest Bragg peak is over half a perfect crystal's. Glassy ones have 0.15 to 0.4 of it, and some lie between.", "The hybrid's gaps of these glasses can miss those of real films by about 2 eV either way. Silica's is 9.9 eV against a measured 8.9 (Afanas'ev and Stesmans, 2000), and MgO's barriers on GaN are 2.3 eV for holes and 0.1 for electrons, against a measured 1.2 and 2.8 (Supardan and colleagues, 2019)."], "against_photoemission": "This very pair wasn't compared. In the check's Ga₂O₃ on GaN, the insulator's conduction edge over the channel's valence edge is 0.38 eV below one group's measured value, and the barrier for holes is within 0.1 eV of one group's measured value. Nitrogen moves the valence edge, and this design may miss by another amount.", "quench_ps": 13.8, "partly_crystallised": false, "strongest_bragg_peak_of_the_cations": 0.188, "barriers_ev": {"electrons": 1.284, "holes": -0.004}, "r2scan_gap_at_one_k_point_ev": 0.589, "largest_force_left_ev_angstrom": 0.05, "structure_from_learned_potential": {"lattice_angstrom": [[9.567, 5.524, 0.0], [-9.567, 5.524, 0.0], [0.0, 0.0, 47.451]], "sites_fractional": [["Ga", 0.9946, 0.4928, 0.5924], ["Ga", 0.1645, 0.8273, 0.5899], ["Ga", 0.9985, 0.9941, 0.5891], ["Ga", 0.1657, 0.3296, 0.5899], ["Ga", 0.3309, 0.6674, 0.5931], ["Ga", 0.3362, 0.1644, 0.5913], ["Ga", 0.5, 0.4993, 0.5845], ["Ga", 0.6572, 0.8318, 0.5885], ["Ga", 0.4904, 0.9944, 0.5942], ["Ga", 0.6686, 0.3343, 0.5927], ["Ga", 0.8391, 0.669, 0.5917], ["Ga", 0.8349, 0.162, 0.5929], ["N", 0.1628, 0.6574, 0.5776], ["N", 0.3297, 0.9962, 0.5775], ["N", 0.1683, 0.1643, 0.5781], ["N", 0.3328, 0.5001, 0.5783], ["N", 0.49, 0.8314, 0.5768], ["N", 0.5031, 0.3344, 0.5773], ["N", 0.6679, 0.6669, 0.578], ["N", 0.8306, 0.9962, 0.5773], ["N", 0.664, 0.1629, 0.5807], ["N", 0.832, 0.4985, 0.5778], ["N", 0.0005, 0.8313, 0.5762], ["N", 0.9977, 0.3283, 0.5777], ["Ga", 0.1661, 0.6649, 0.5368], ["Ga", 0.3332, 0.9989, 0.5367], ["Ga", 0.1673, 0.1662, 0.5365], ["Ga", 0.3318, 0.5009, 0.5359], ["Ga", 0.4973, 0.8334, 0.5364], ["Ga", 0.5009, 0.3319, 0.5358], ["Ga", 0.6689, 0.6682, 0.5358], ["Ga", 0.8333, 0.0006, 0.5362], ["Ga", 0.6659, 0.1654, 0.538], ["Ga", 0.8336, 0.4997, 0.5369], ["Ga", 0.0004, 0.8329, 0.5358], ["Ga", 0.9987, 0.3328, 0.5367], ["N", 0.0, 0.5, 0.5231], ["N", 0.1667, 0.8333, 0.5231], ["N", 0.0, 0.0, 0.5231], ["N", 0.1667, 0.3333, 0.5231], ["N", 0.3333, 0.6667, 0.5231], ["N", 0.3333, 0.1667, 0.5231], ["N", 0.5, 0.5, 0.5231], ["N", 0.6667, 0.8333, 0.5231], ["N", 0.5, 0.0, 0.5231], ["N", 0.6667, 0.3333, 0.5231], ["N", 0.8333, 0.6667, 0.5231], ["N", 0.8333, 0.1667, 0.5231], ["Ga", 0.0, 0.5, 0.4818], ["Ga", 0.1667, 0.8333, 0.4818], ["Ga", 0.0, 0.0, 0.4818], ["Ga", 0.1667, 0.3333, 0.4818], ["Ga", 0.3333, 0.6667, 0.4818], ["Ga", 0.3333, 0.1667, 0.4818], ["Ga", 0.5, 0.5, 0.4818], ["Ga", 0.6667, 0.8333, 0.4818], ["Ga", 0.5, 0.0, 0.4818], ["Ga", 0.6667, 0.3333, 0.4818], ["Ga", 0.8333, 0.6667, 0.4818], ["Ga", 0.8333, 0.1667, 0.4818], ["N", 0.1667, 0.6667, 0.4683], ["N", 0.3333, 1.0, 0.4683], ["N", 0.1667, 0.1667, 0.4683], ["N", 0.3333, 0.5, 0.4683], ["N", 0.5, 0.8333, 0.4683], ["N", 0.5, 0.3333, 0.4683], ["N", 0.6667, 0.6667, 0.4683], ["N", 0.8333, 1.0, 0.4683], ["N", 0.6667, 0.1667, 0.4683], ["N", 0.8333, 0.5, 0.4683], ["N", 0.0, 0.8333, 0.4683], ["N", 1.0, 0.3333, 0.4683], ["Ga", 0.1667, 0.6667, 0.4271], ["Ga", 0.3333, 1.0, 0.4271], ["Ga", 0.1667, 0.1667, 0.4271], ["Ga", 0.3333, 0.5, 0.4271], ["Ga", 0.5, 0.8333, 0.4271], ["Ga", 0.5, 0.3333, 0.4271], ["Ga", 0.6667, 0.6667, 0.4271], ["Ga", 0.8333, 1.0, 0.4271], ["Ga", 0.6667, 0.1667, 0.4271], ["Ga", 0.8333, 0.5, 0.4271], ["Ga", 0.0, 0.8333, 0.4271], ["Ga", 1.0, 0.3333, 0.4271], ["N", 0.0, 0.5, 0.4136], ["N", 0.1667, 0.8333, 0.4136], ["N", 0.0, 0.0, 0.4136], ["N", 0.1667, 0.3333, 0.4136], ["N", 0.3333, 0.6667, 0.4136], ["N", 0.3333, 0.1667, 0.4136], ["N", 0.5, 0.5, 0.4136], ["N", 0.6667, 0.8333, 0.4136], ["N", 0.5, 0.0, 0.4136], ["N", 0.6667, 0.3333, 0.4136], ["N", 0.8333, 0.6667, 0.4136], ["N", 0.8333, 0.1667, 0.4136], ["Ga", 0.0, 0.5, 0.3724], ["Ga", 0.1667, 0.8333, 0.3724], ["Ga", 0.0, 0.0, 0.3724], ["Ga", 0.1667, 0.3333, 0.3724], ["Ga", 0.3333, 0.6667, 0.3724], ["Ga", 0.3333, 0.1667, 0.3724], ["Ga", 0.5, 0.5, 0.3724], ["Ga", 0.6667, 0.8333, 0.3724], ["Ga", 0.5, 0.0, 0.3724], ["Ga", 0.6667, 0.3333, 0.3724], ["Ga", 0.8333, 0.6667, 0.3724], ["Ga", 0.8333, 0.1667, 0.3724], ["N", 0.1667, 0.6667, 0.3589], ["N", 0.3333, 1.0, 0.3589], ["N", 0.1667, 0.1667, 0.3589], ["N", 0.3333, 0.5, 0.3589], ["N", 0.5, 0.8333, 0.3589], ["N", 0.5, 0.3333, 0.3589], ["N", 0.6667, 0.6667, 0.3589], ["N", 0.8333, 1.0, 0.3589], ["N", 0.6667, 0.1667, 0.3589], ["N", 0.8333, 0.5, 0.3589], ["N", 0.0, 0.8333, 0.3589], ["N", 1.0, 0.3333, 0.3589], ["H", 0.3333, 1.0, 0.3374], ["H", 0.1667, 0.1667, 0.3374], ["H", 0.3333, 0.5, 0.3374], ["H", 0.5, 0.8333, 0.3374], ["H", 0.6667, 0.6667, 0.3374], ["H", 0.6667, 0.1667, 0.3374], ["H", 0.8333, 0.5, 0.3374], ["H", 0.0, 0.8333, 0.3374], ["H", 1.0, 0.3333, 0.3374], ["Ga", 0.9972, 0.5017, 0.9982], ["Ga", 0.1706, 0.8284, 0.0012], ["Ga", 0.0029, 0.0018, 0.0002], ["Ga", 0.1621, 0.3329, 0.0037], ["Ga", 0.3373, 0.668, 0.002], ["Ga", 0.3379, 0.1649, 0.0016], ["Ga", 0.5018, 0.4946, 0.003], ["Ga", 0.6704, 0.8354, 0.0013], ["Ga", 0.5076, 0.0023, 0.9989], ["Ga", 0.6676, 0.3369, 0.0002], ["Ga", 0.8342, 0.6738, 0.9965], ["Ga", 0.8325, 0.17, 0.0], ["N", 0.1669, 0.6608, 0.0138], ["N", 0.3366, 0.9962, 0.0137], ["N", 0.1691, 0.1665, 0.0132], ["N", 0.3351, 0.4995, 0.0145], ["N", 0.5042, 0.835, 0.0139], ["N", 0.5015, 0.3303, 0.0156], ["N", 0.6682, 0.6676, 0.0128], ["N", 0.8362, 0.0026, 0.0139], ["N", 0.6676, 0.1704, 0.0135], ["N", 0.8339, 0.5074, 0.0124], ["N", 0.0031, 0.8341, 0.0122], ["N", 0.9955, 0.3356, 0.0143], ["Ga", 0.1659, 0.665, 0.055], ["Ga", 0.3342, 0.9992, 0.0547], ["Ga", 0.1671, 0.166, 0.055], ["Ga", 0.3339, 0.5004, 0.0555], ["Ga", 0.5008, 0.8343, 0.055], ["Ga", 0.5006, 0.3325, 0.0558], ["Ga", 0.668, 0.6672, 0.0547], ["Ga", 0.8339, 0.001, 0.0549], ["Ga", 0.6666, 0.1672, 0.0546], ["Ga", 0.8338, 0.5014, 0.0539], ["Ga", 0.9998, 0.8327, 0.0542], ["Ga", 0.9983, 0.334, 0.0551], ["N", 0.0, 0.5, 0.0682], ["N", 0.1667, 0.8333, 0.0682], ["N", 0.0, 0.0, 0.0682], ["N", 0.1667, 0.3333, 0.0682], ["N", 0.3333, 0.6667, 0.0682], ["N", 0.3333, 0.1667, 0.0682], ["N", 0.5, 0.5, 0.0682], ["N", 0.6667, 0.8333, 0.0682], ["N", 0.5, 0.0, 0.0682], ["N", 0.6667, 0.3333, 0.0682], ["N", 0.8333, 0.6667, 0.0682], ["N", 0.8333, 0.1667, 0.0682], ["Ga", 0.0, 0.5, 0.1095], ["Ga", 0.1667, 0.8333, 0.1095], ["Ga", 0.0, 0.0, 0.1095], ["Ga", 0.1667, 0.3333, 0.1095], ["Ga", 0.3333, 0.6667, 0.1095], ["Ga", 0.3333, 0.1667, 0.1095], ["Ga", 0.5, 0.5, 0.1095], ["Ga", 0.6667, 0.8333, 0.1095], ["Ga", 0.5, 0.0, 0.1095], ["Ga", 0.6667, 0.3333, 0.1095], ["Ga", 0.8333, 0.6667, 0.1095], ["Ga", 0.8333, 0.1667, 0.1095], ["N", 0.1667, 0.6667, 0.123], ["N", 0.3333, 1.0, 0.123], ["N", 0.1667, 0.1667, 0.123], ["N", 0.3333, 0.5, 0.123], ["N", 0.5, 0.8333, 0.123], ["N", 0.5, 0.3333, 0.123], ["N", 0.6667, 0.6667, 0.123], ["N", 0.8333, 1.0, 0.123], ["N", 0.6667, 0.1667, 0.123], ["N", 0.8333, 0.5, 0.123], ["N", 0.0, 0.8333, 0.123], ["N", 1.0, 0.3333, 0.123], ["Ga", 0.1667, 0.6667, 0.1642], ["Ga", 0.3333, 1.0, 0.1642], ["Ga", 0.1667, 0.1667, 0.1642], ["Ga", 0.3333, 0.5, 0.1642], ["Ga", 0.5, 0.8333, 0.1642], ["Ga", 0.5, 0.3333, 0.1642], ["Ga", 0.6667, 0.6667, 0.1642], ["Ga", 0.8333, 1.0, 0.1642], ["Ga", 0.6667, 0.1667, 0.1642], ["Ga", 0.8333, 0.5, 0.1642], ["Ga", 0.0, 0.8333, 0.1642], ["Ga", 1.0, 0.3333, 0.1642], ["N", 0.0, 0.5, 0.1777], ["N", 0.1667, 0.8333, 0.1777], ["N", 0.0, 0.0, 0.1777], ["N", 0.1667, 0.3333, 0.1777], ["N", 0.3333, 0.6667, 0.1777], ["N", 0.3333, 0.1667, 0.1777], ["N", 0.5, 0.5, 0.1777], ["N", 0.6667, 0.8333, 0.1777], ["N", 0.5, 0.0, 0.1777], ["N", 0.6667, 0.3333, 0.1777], ["N", 0.8333, 0.6667, 0.1777], ["N", 0.8333, 0.1667, 0.1777], ["Ga", 0.0, 0.5, 0.2189], ["Ga", 0.1667, 0.8333, 0.2189], ["Ga", 0.0, 0.0, 0.2189], ["Ga", 0.1667, 0.3333, 0.2189], ["Ga", 0.3333, 0.6667, 0.2189], ["Ga", 0.3333, 0.1667, 0.2189], ["Ga", 0.5, 0.5, 0.2189], ["Ga", 0.6667, 0.8333, 0.2189], ["Ga", 0.5, 0.0, 0.2189], ["Ga", 0.6667, 0.3333, 0.2189], ["Ga", 0.8333, 0.6667, 0.2189], ["Ga", 0.8333, 0.1667, 0.2189], ["N", 0.1667, 0.6667, 0.2324], ["N", 0.3333, 1.0, 0.2324], ["N", 0.1667, 0.1667, 0.2324], ["N", 0.3333, 0.5, 0.2324], ["N", 0.5, 0.8333, 0.2324], ["N", 0.5, 0.3333, 0.2324], ["N", 0.6667, 0.6667, 0.2324], ["N", 0.8333, 1.0, 0.2324], ["N", 0.6667, 0.1667, 0.2324], ["N", 0.8333, 0.5, 0.2324], ["N", 0.0, 0.8333, 0.2324], ["N", 1.0, 0.3333, 0.2324], ["H", 0.3333, 1.0, 0.2539], ["H", 0.1667, 0.1667, 0.2539], ["H", 0.3333, 0.5, 0.2539], ["H", 0.5, 0.8333, 0.2539], ["H", 0.6667, 0.6667, 0.2539], ["H", 0.6667, 0.1667, 0.2539], ["H", 0.8333, 0.5, 0.2539], ["H", 0.0, 0.8333, 0.2539], ["H", 1.0, 0.3333, 0.2539], ["Ga", 0.4054, 0.5838, 0.73], ["O", 0.973, 0.8371, 0.7062], ["O", 0.5247, 0.4469, 0.6544], ["Ga", 0.8371, 0.3128, 0.6526], ["O", 0.6644, 0.963, 0.8268], ["O", 0.7001, 0.1516, 0.9109], ["O", 0.3506, 0.4398, 0.6996], ["Be", 0.172, 0.8375, 0.6568], ["Ga", 0.7328, 0.1173, 0.8036], ["Ga", 0.6611, 0.0512, 0.7013], ["N", 0.8952, 0.1286, 0.7901], ["Ga", 0.1621, 0.4916, 0.6442], ["O", 0.5279, 0.197, 0.871], ["Ga", 0.2533, 0.3714, 0.7763], ["O", 0.6137, 0.8312, 0.6257], ["Be", 0.8597, 0.9077, 0.8751], ["O", 0.2545, 0.2433, 0.8806], ["Ga", 0.4313, 0.0236, 0.7828], ["Be", 0.3011, 0.1609, 0.8055], ["O", 0.2933, 0.1329, 0.7128], ["Ga", 0.3378, 0.9934, 0.9468], ["Be", 0.585, 0.4288, 0.9012], ["O", 0.4691, 0.3119, 0.9184], ["Be", 0.8107, 0.5076, 0.8773], ["Ga", 0.4849, 0.1777, 0.7095], ["Ga", 0.0806, 0.52, 0.8925], ["O", 0.166, 0.9631, 0.9233], ["Ga", 0.9899, 0.8681, 0.9369], ["O", 0.3736, 0.6649, 0.9626], ["O", 0.1143, 0.4285, 0.6813], ["O", 0.7919, 0.575, 0.6848], ["N", 0.8352, 0.1614, 0.9594], ["O", 0.475, 0.4525, 0.9647], ["Be", 0.2042, 0.0664, 0.6859], ["O", 0.5352, 0.5141, 0.8819], ["Ga", 0.7578, 0.8628, 0.8237], ["Ga", 0.918, 0.9742, 0.7011], ["N", 0.3832, 0.1682, 0.7734], ["Ga", 0.6765, 0.9175, 0.7582], ["O", 0.6571, 0.3577, 0.9611], ["Ga", 0.8624, 0.1813, 0.8886], ["Be", 0.26, 0.911, 0.8312], ["Ga", 0.3347, 0.484, 0.9535], ["O", 0.3742, 0.1628, 0.9635], ["O", 0.8679, 0.7162, 0.8085], ["O", 0.3944, 0.1784, 0.6271], ["O", 0.8076, 0.868, 0.6684], ["Ga", 0.1, 0.5355, 0.7585], ["Ga", 0.8998, 0.364, 0.8383], ["O", 0.3176, 0.4365, 0.917], ["Ga", 0.7287, 0.98, 0.6485], ["Ga", 0.9925, 0.3342, 0.946], ["Be", 0.6475, 0.7846, 0.6825], ["N", 0.4455, 0.4861, 0.76], ["Ga", 0.014, 0.146, 0.8207], ["O", 0.1756, 0.476, 0.785], ["O", 0.6763, 0.7995, 0.7881], ["O", 0.0755, 0.6981, 0.6741], ["Ga", 0.1449, 0.3298, 0.8754], ["O", 0.9116, 0.5031, 0.8169], ["Ga", 0.9494, 0.187, 0.7526], ["Ga", 0.5091, 0.8313, 0.9435], ["Ga", 0.0309, 0.1592, 0.6462], ["N", 0.0459, 0.6584, 0.7743], ["Ga", 0.1736, 0.2937, 0.7048], ["Ga", 0.0269, 0.863, 0.8249], ["Ga", 0.7172, 0.535, 0.6495], ["N", 0.5874, 0.8905, 0.6758], ["Ga", 0.5383, 0.3495, 0.7653], ["Be", 0.4803, 0.8376, 0.6446], ["Be", 0.3954, 0.0665, 0.6502], ["N", 0.9865, 0.5065, 0.9569], ["O", 0.1656, 0.3306, 0.6296], ["Ga", 0.2039, 0.859, 0.8959], ["O", 0.1228, 0.7579, 0.8311], ["O", 0.9725, 0.9979, 0.9607], ["N", 0.6259, 0.3595, 0.728], ["O", 0.4541, 0.9612, 0.633], ["O", 0.8699, 0.8317, 0.9052], ["N", 0.5569, 0.7511, 0.912], ["O", 0.1566, 0.3606, 0.9652], ["Be", 0.7874, 0.5499, 0.821], ["O", 0.2455, 0.965, 0.8638], ["Be", 0.1443, 0.8217, 0.7662], ["O", 0.2452, 0.9842, 0.666], ["N", 0.2524, 0.634, 0.7274], ["O", 0.6077, 0.0387, 0.7741], ["O", 0.3288, 0.6555, 0.6332], ["O", 0.9566, 0.5613, 0.7168], ["O", 0.0801, 0.9148, 0.7561], ["Be", 0.5225, 0.9305, 0.8381], ["O", 0.2027, 0.2355, 0.8058], ["O", 0.4978, 0.1911, 0.6711], ["O", 0.6841, 0.3583, 0.6328], ["Be", 0.0052, 0.6478, 0.6401], ["N", 0.1434, 0.2379, 0.7445], ["O", 0.1379, 0.7818, 0.627], ["O", 0.9127, 0.4539, 0.8725], ["O", 0.5854, 0.6368, 0.6964], ["N", 0.9878, 0.4845, 0.6334], ["O", 0.6966, 0.8649, 0.96], ["O", 0.6819, 0.7638, 0.859], ["O", 0.7046, 0.2355, 0.8279], ["Ga", 0.8135, 0.3675, 0.7191], ["O", 0.1937, 0.812, 0.9626], ["Be", 0.8421, 0.017, 0.9576], ["Ga", 0.5375, 0.0587, 0.8901], ["O", 0.5228, 0.9072, 0.8703], ["Ga", 0.3411, 0.1575, 0.8624], ["Be", 0.89, 0.8401, 0.6433], ["Ga", 0.6273, 0.6217, 0.7755], ["Be", 0.1128, 0.6692, 0.9442], ["Be", 0.5632, 0.2266, 0.8383], ["N", 0.8125, 0.0233, 0.7279], ["Ga", 0.7139, 0.7412, 0.9303], ["Be", 0.9439, 0.8166, 0.7383], ["N", 0.862, 0.6871, 0.6315], ["Ga", 0.6885, 0.5554, 0.7169], ["N", 0.9827, 0.2545, 0.8504], ["N", 0.5229, 0.9989, 0.9585], ["O", 0.2507, 0.5294, 0.8728], ["Ga", 0.1159, 0.5792, 0.6992], ["O", 0.3005, 0.8692, 0.7638], ["Be", 0.4757, 0.4988, 0.6799], ["Ga", 0.8567, 0.6068, 0.7738], ["N", 0.1216, 0.6809, 0.9106], ["N", 0.942, 0.9608, 0.8409], ["Ga", 0.4196, 0.5876, 0.8926], ["Be", 0.3434, 0.3176, 0.9074], ["N", 0.7837, 0.244, 0.6891], ["N", 0.8562, 0.1579, 0.6342], ["O", 0.4191, 0.96, 0.8213], ["N", 0.082, 0.1268, 0.6826], ["N", 0.4992, 0.0216, 0.7199], ["Be", 0.6836, 0.1209, 0.9438], ["O", 0.2037, 0.9945, 0.8114], ["O", 0.9423, 0.3539, 0.7448], ["Be", 0.0481, 0.6405, 0.8093], ["O", 0.9871, 0.9853, 0.6284], ["Be", 0.6578, 0.6123, 0.8627], ["O", 0.7436, 0.4906, 0.907], ["Be", 0.5098, 0.2917, 0.6475], ["Ga", 0.3851, 0.8382, 0.7323], ["Ga", 0.8169, 0.5083, 0.9435], ["O", 0.3851, 0.9514, 0.9119], ["Be", 0.495, 0.3168, 0.9513], ["O", 0.7466, 0.5488, 0.853], ["Be", 0.6339, 0.8636, 0.8812], ["N", 0.0243, 0.3282, 0.9067], ["Ga", 0.2183, 0.1053, 0.7492], ["N", 0.6744, 0.4846, 0.7909], ["N", 0.835, 0.6896, 0.9545], ["Be", 0.9485, 0.6788, 0.6953], ["N", 0.785, 0.685, 0.7462], ["O", 0.4281, 0.2288, 0.8284], ["O", 0.5172, 0.7783, 0.7405], ["O", 0.7909, 0.9935, 0.8862]]}, "structure_after_r2scan": {"lattice_angstrom": [[9.567, 5.524, 0.0], [-9.567, 5.524, 0.0], [0.0, 0.0, 47.451]], "sites_fractional": [["Ga", 0.9954, 0.4942, 0.5927], ["Ga", 0.1652, 0.8283, 0.59], ["Ga", 0.9992, 0.9948, 0.5894], ["Ga", 0.166, 0.3306, 0.5901], ["Ga", 0.3314, 0.668, 0.5931], ["Ga", 0.3371, 0.1653, 0.5913], ["Ga", 0.5005, 0.4999, 0.5855], ["Ga", 0.6581, 0.8329, 0.5888], ["Ga", 0.4909, 0.9951, 0.5944], ["Ga", 0.6691, 0.3353, 0.5929], ["Ga", 0.8402, 0.6702, 0.592], ["Ga", 0.8355, 0.1628, 0.5933], ["N", 0.1637, 0.6586, 0.5775], ["N", 0.3305, 0.997, 0.5775], ["N", 0.1688, 0.1652, 0.5782], ["N", 0.3331, 0.5004, 0.5782], ["N", 0.4905, 0.8319, 0.5768], ["N", 0.5037, 0.3354, 0.5773], ["N", 0.6682, 0.6677, 0.5781], ["N", 0.8315, 0.9974, 0.5773], ["N", 0.6648, 0.1638, 0.5807], ["N", 0.8328, 0.4997, 0.5778], ["N", 0.0014, 0.8325, 0.5762], ["N", 0.9981, 0.3292, 0.5777], ["Ga", 0.1661, 0.665, 0.537], ["Ga", 0.3333, 0.9989, 0.5369], ["Ga", 0.1673, 0.1663, 0.5367], ["Ga", 0.332, 0.501, 0.5363], ["Ga", 0.4972, 0.8335, 0.5365], ["Ga", 0.5011, 0.3324, 0.536], ["Ga", 0.6688, 0.6681, 0.5362], ["Ga", 0.8334, 0.0008, 0.5365], ["Ga", 0.666, 0.1655, 0.5382], ["Ga", 0.8337, 0.5, 0.5371], ["Ga", 0.0005, 0.833, 0.536], ["Ga", 0.9988, 0.333, 0.5369], ["N", 0.0, 0.5, 0.5231], ["N", 0.1667, 0.8333, 0.5231], ["N", 0.0, 0.0, 0.5231], ["N", 0.1667, 0.3333, 0.5231], ["N", 0.3333, 0.6667, 0.5231], ["N", 0.3333, 0.1667, 0.5231], ["N", 0.5, 0.5, 0.5231], ["N", 0.6667, 0.8333, 0.5231], ["N", 0.5, 0.0, 0.5231], ["N", 0.6667, 0.3333, 0.5231], ["N", 0.8333, 0.6667, 0.5231], ["N", 0.8333, 0.1667, 0.5231], ["Ga", 0.0, 0.5, 0.4818], ["Ga", 0.1667, 0.8333, 0.4818], ["Ga", 0.0, 0.0, 0.4818], ["Ga", 0.1667, 0.3333, 0.4818], ["Ga", 0.3333, 0.6667, 0.4818], ["Ga", 0.3333, 0.1667, 0.4818], ["Ga", 0.5, 0.5, 0.4818], ["Ga", 0.6667, 0.8333, 0.4818], ["Ga", 0.5, 0.0, 0.4818], ["Ga", 0.6667, 0.3333, 0.4818], ["Ga", 0.8333, 0.6667, 0.4818], ["Ga", 0.8333, 0.1667, 0.4818], ["N", 0.1667, 0.6667, 0.4683], ["N", 0.3333, 1.0, 0.4683], ["N", 0.1667, 0.1667, 0.4683], ["N", 0.3333, 0.5, 0.4683], ["N", 0.5, 0.8333, 0.4683], ["N", 0.5, 0.3333, 0.4683], ["N", 0.6667, 0.6667, 0.4683], ["N", 0.8333, 1.0, 0.4683], ["N", 0.6667, 0.1667, 0.4683], ["N", 0.8333, 0.5, 0.4683], ["N", 0.0, 0.8333, 0.4683], ["N", 1.0, 0.3333, 0.4683], ["Ga", 0.1667, 0.6667, 0.4271], ["Ga", 0.3333, 1.0, 0.4271], ["Ga", 0.1667, 0.1667, 0.4271], ["Ga", 0.3333, 0.5, 0.4271], ["Ga", 0.5, 0.8333, 0.4271], ["Ga", 0.5, 0.3333, 0.4271], ["Ga", 0.6667, 0.6667, 0.4271], ["Ga", 0.8333, 1.0, 0.4271], ["Ga", 0.6667, 0.1667, 0.4271], ["Ga", 0.8333, 0.5, 0.4271], ["Ga", 0.0, 0.8333, 0.4271], ["Ga", 1.0, 0.3333, 0.4271], ["N", 0.0, 0.5, 0.4136], ["N", 0.1667, 0.8333, 0.4136], ["N", 0.0, 0.0, 0.4136], ["N", 0.1667, 0.3333, 0.4136], ["N", 0.3333, 0.6667, 0.4136], ["N", 0.3333, 0.1667, 0.4136], ["N", 0.5, 0.5, 0.4136], ["N", 0.6667, 0.8333, 0.4136], ["N", 0.5, 0.0, 0.4136], ["N", 0.6667, 0.3333, 0.4136], ["N", 0.8333, 0.6667, 0.4136], ["N", 0.8333, 0.1667, 0.4136], ["Ga", 0.0, 0.5, 0.3724], ["Ga", 0.1667, 0.8333, 0.3724], ["Ga", 0.0, 0.0, 0.3724], ["Ga", 0.1667, 0.3333, 0.3724], ["Ga", 0.3333, 0.6667, 0.3724], ["Ga", 0.3333, 0.1667, 0.3724], ["Ga", 0.5, 0.5, 0.3724], ["Ga", 0.6667, 0.8333, 0.3724], ["Ga", 0.5, 0.0, 0.3724], ["Ga", 0.6667, 0.3333, 0.3724], ["Ga", 0.8333, 0.6667, 0.3724], ["Ga", 0.8333, 0.1667, 0.3724], ["N", 0.1667, 0.6667, 0.3589], ["N", 0.3333, 1.0, 0.3589], ["N", 0.1667, 0.1667, 0.3589], ["N", 0.3333, 0.5, 0.3589], ["N", 0.5, 0.8333, 0.3589], ["N", 0.5, 0.3333, 0.3589], ["N", 0.6667, 0.6667, 0.3589], ["N", 0.8333, 1.0, 0.3589], ["N", 0.6667, 0.1667, 0.3589], ["N", 0.8333, 0.5, 0.3589], ["N", 0.0, 0.8333, 0.3589], ["N", 1.0, 0.3333, 0.3589], ["H", 0.3333, 1.0, 0.3374], ["H", 0.1667, 0.1667, 0.3374], ["H", 0.3333, 0.5, 0.3374], ["H", 0.5, 0.8333, 0.3374], ["H", 0.6667, 0.6667, 0.3374], ["H", 0.6667, 0.1667, 0.3374], ["H", 0.8333, 0.5, 0.3374], ["H", 0.0, 0.8333, 0.3374], ["H", 1.0, 0.3333, 0.3374], ["Ga", 0.9969, 0.5032, 0.9978], ["Ga", 0.1708, 0.8302, 0.0009], ["Ga", 0.0026, 0.0032, 0.9999], ["Ga", 0.1624, 0.335, 0.0031], ["Ga", 0.3375, 0.6698, 0.0017], ["Ga", 0.3383, 0.1668, 0.0012], ["Ga", 0.5011, 0.4961, 0.0026], ["Ga", 0.6703, 0.837, 0.0007], ["Ga", 0.5074, 0.0038, 0.9985], ["Ga", 0.6673, 0.3388, 0.9999], ["Ga", 0.8339, 0.6752, 0.9959], ["Ga", 0.8326, 0.1717, 0.9997], ["N", 0.1671, 0.6624, 0.0137], ["N", 0.3367, 0.9981, 0.0136], ["N", 0.1693, 0.1684, 0.0131], ["N", 0.3349, 0.5012, 0.0146], ["N", 0.5045, 0.8367, 0.0138], ["N", 0.5015, 0.3321, 0.0155], ["N", 0.6682, 0.6692, 0.0126], ["N", 0.8359, 0.0038, 0.0138], ["N", 0.6678, 0.1723, 0.0134], ["N", 0.8339, 0.5088, 0.0124], ["N", 0.003, 0.8356, 0.0121], ["N", 0.996, 0.3372, 0.0142], ["Ga", 0.1659, 0.6651, 0.0547], ["Ga", 0.3343, 0.9995, 0.0546], ["Ga", 0.167, 0.1663, 0.0547], ["Ga", 0.3338, 0.5005, 0.0554], ["Ga", 0.5009, 0.8345, 0.0548], ["Ga", 0.5007, 0.3327, 0.0556], ["Ga", 0.6681, 0.6675, 0.0544], ["Ga", 0.8338, 0.0011, 0.0547], ["Ga", 0.6666, 0.1675, 0.0544], ["Ga", 0.8336, 0.5016, 0.0537], ["Ga", 0.9997, 0.8329, 0.0539], ["Ga", 0.9983, 0.3341, 0.0548], ["N", 0.0, 0.5, 0.0682], ["N", 0.1667, 0.8333, 0.0682], ["N", 0.0, 0.0, 0.0682], ["N", 0.1667, 0.3333, 0.0682], ["N", 0.3333, 0.6667, 0.0682], ["N", 0.3333, 0.1667, 0.0682], ["N", 0.5, 0.5, 0.0682], ["N", 0.6667, 0.8333, 0.0682], ["N", 0.5, 0.0, 0.0682], ["N", 0.6667, 0.3333, 0.0682], ["N", 0.8333, 0.6667, 0.0682], ["N", 0.8333, 0.1667, 0.0682], ["Ga", 0.0, 0.5, 0.1095], ["Ga", 0.1667, 0.8333, 0.1095], ["Ga", 0.0, 0.0, 0.1095], ["Ga", 0.1667, 0.3333, 0.1095], ["Ga", 0.3333, 0.6667, 0.1095], ["Ga", 0.3333, 0.1667, 0.1095], ["Ga", 0.5, 0.5, 0.1095], ["Ga", 0.6667, 0.8333, 0.1095], ["Ga", 0.5, 0.0, 0.1095], ["Ga", 0.6667, 0.3333, 0.1095], ["Ga", 0.8333, 0.6667, 0.1095], ["Ga", 0.8333, 0.1667, 0.1095], ["N", 0.1667, 0.6667, 0.123], ["N", 0.3333, 1.0, 0.123], ["N", 0.1667, 0.1667, 0.123], ["N", 0.3333, 0.5, 0.123], ["N", 0.5, 0.8333, 0.123], ["N", 0.5, 0.3333, 0.123], ["N", 0.6667, 0.6667, 0.123], ["N", 0.8333, 1.0, 0.123], ["N", 0.6667, 0.1667, 0.123], ["N", 0.8333, 0.5, 0.123], ["N", 0.0, 0.8333, 0.123], ["N", 1.0, 0.3333, 0.123], ["Ga", 0.1667, 0.6667, 0.1642], ["Ga", 0.3333, 1.0, 0.1642], ["Ga", 0.1667, 0.1667, 0.1642], ["Ga", 0.3333, 0.5, 0.1642], ["Ga", 0.5, 0.8333, 0.1642], ["Ga", 0.5, 0.3333, 0.1642], ["Ga", 0.6667, 0.6667, 0.1642], ["Ga", 0.8333, 1.0, 0.1642], ["Ga", 0.6667, 0.1667, 0.1642], ["Ga", 0.8333, 0.5, 0.1642], ["Ga", 0.0, 0.8333, 0.1642], ["Ga", 1.0, 0.3333, 0.1642], ["N", 0.0, 0.5, 0.1777], ["N", 0.1667, 0.8333, 0.1777], ["N", 0.0, 0.0, 0.1777], ["N", 0.1667, 0.3333, 0.1777], ["N", 0.3333, 0.6667, 0.1777], ["N", 0.3333, 0.1667, 0.1777], ["N", 0.5, 0.5, 0.1777], ["N", 0.6667, 0.8333, 0.1777], ["N", 0.5, 0.0, 0.1777], ["N", 0.6667, 0.3333, 0.1777], ["N", 0.8333, 0.6667, 0.1777], ["N", 0.8333, 0.1667, 0.1777], ["Ga", 0.0, 0.5, 0.2189], ["Ga", 0.1667, 0.8333, 0.2189], ["Ga", 0.0, 0.0, 0.2189], ["Ga", 0.1667, 0.3333, 0.2189], ["Ga", 0.3333, 0.6667, 0.2189], ["Ga", 0.3333, 0.1667, 0.2189], ["Ga", 0.5, 0.5, 0.2189], ["Ga", 0.6667, 0.8333, 0.2189], ["Ga", 0.5, 0.0, 0.2189], ["Ga", 0.6667, 0.3333, 0.2189], ["Ga", 0.8333, 0.6667, 0.2189], ["Ga", 0.8333, 0.1667, 0.2189], ["N", 0.1667, 0.6667, 0.2324], ["N", 0.3333, 1.0, 0.2324], ["N", 0.1667, 0.1667, 0.2324], ["N", 0.3333, 0.5, 0.2324], ["N", 0.5, 0.8333, 0.2324], ["N", 0.5, 0.3333, 0.2324], ["N", 0.6667, 0.6667, 0.2324], ["N", 0.8333, 1.0, 0.2324], ["N", 0.6667, 0.1667, 0.2324], ["N", 0.8333, 0.5, 0.2324], ["N", 0.0, 0.8333, 0.2324], ["N", 1.0, 0.3333, 0.2324], ["H", 0.3333, 1.0, 0.2539], ["H", 0.1667, 0.1667, 0.2539], ["H", 0.3333, 0.5, 0.2539], ["H", 0.5, 0.8333, 0.2539], ["H", 0.6667, 0.6667, 0.2539], ["H", 0.6667, 0.1667, 0.2539], ["H", 0.8333, 0.5, 0.2539], ["H", 0.0, 0.8333, 0.2539], ["H", 1.0, 0.3333, 0.2539], ["Ga", 0.4087, 0.5889, 0.73], ["O", 0.9789, 0.8421, 0.7058], ["O", 0.5266, 0.4504, 0.6537], ["Ga", 0.8407, 0.3157, 0.653], ["O", 0.6705, 0.9721, 0.8269], ["O", 0.7001, 0.1555, 0.9109], ["O", 0.3537, 0.4456, 0.6991], ["Be", 0.1758, 0.8404, 0.6568], ["Ga", 0.7378, 0.1244, 0.8032], ["Ga", 0.6639, 0.0554, 0.7015], ["N", 0.8994, 0.1333, 0.7898], ["Ga", 0.1637, 0.4939, 0.6446], ["O", 0.5321, 0.2062, 0.8708], ["Ga", 0.2574, 0.3785, 0.7761], ["O", 0.6171, 0.8361, 0.6257], ["Be", 0.8593, 0.9131, 0.8742], ["O", 0.2563, 0.2511, 0.8799], ["Ga", 0.4376, 0.0324, 0.7819], ["Be", 0.3058, 0.1687, 0.8051], ["O", 0.2978, 0.1386, 0.7125], ["Ga", 0.3379, 0.9966, 0.9461], ["Be", 0.5841, 0.4324, 0.9003], ["O", 0.4681, 0.3177, 0.9181], ["Be", 0.8122, 0.5139, 0.8772], ["Ga", 0.4894, 0.1833, 0.7095], ["Ga", 0.0805, 0.5255, 0.892], ["O", 0.167, 0.9662, 0.9233], ["Ga", 0.9896, 0.8714, 0.9361], ["O", 0.3751, 0.6687, 0.9625], ["O", 0.1162, 0.4323, 0.6816], ["O", 0.7962, 0.5806, 0.6845], ["N", 0.8355, 0.1646, 0.9593], ["O", 0.4724, 0.4538, 0.9647], ["Be", 0.2075, 0.0706, 0.6859], ["O", 0.5376, 0.522, 0.8815], ["Ga", 0.7638, 0.8719, 0.823], ["Ga", 0.923, 0.9796, 0.7013], ["N", 0.3875, 0.1754, 0.7732], ["Ga", 0.6809, 0.9234, 0.7578], ["O", 0.6562, 0.3611, 0.961], ["Ga", 0.8641, 0.188, 0.8879], ["Be", 0.2662, 0.9205, 0.8307], ["Ga", 0.3349, 0.4885, 0.9527], ["O", 0.3748, 0.1658, 0.9634], ["O", 0.8724, 0.7254, 0.8084], ["O", 0.3975, 0.1812, 0.6269], ["O", 0.8103, 0.8726, 0.6687], ["Ga", 0.1045, 0.542, 0.7589], ["Ga", 0.9007, 0.3708, 0.8378], ["O", 0.3185, 0.4433, 0.9163], ["Ga", 0.7316, 0.9829, 0.6492], ["Ga", 0.9926, 0.3374, 0.9452], ["Be", 0.6497, 0.7884, 0.6831], ["N", 0.4495, 0.492, 0.7598], ["Ga", 0.019, 0.1534, 0.8204], ["O", 0.1786, 0.4814, 0.7856], ["O", 0.678, 0.8056, 0.788], ["O", 0.0792, 0.7011, 0.6738], ["Ga", 0.146, 0.3368, 0.8744], ["O", 0.9167, 0.514, 0.8173], ["Ga", 0.9542, 0.1934, 0.7524], ["Ga", 0.5095, 0.836, 0.9429], ["Ga", 0.0323, 0.1614, 0.6465], ["N", 0.0509, 0.666, 0.7743], ["Ga", 0.178, 0.2992, 0.7049], ["Ga", 0.0316, 0.8718, 0.8248], ["Ga", 0.7203, 0.5382, 0.6496], ["N", 0.5879, 0.8927, 0.6759], ["Ga", 0.541, 0.358, 0.765], ["Be", 0.4849, 0.8432, 0.645], ["Be", 0.3977, 0.0703, 0.6504], ["N", 0.9859, 0.5096, 0.9568], ["O", 0.1651, 0.3323, 0.6295], ["Ga", 0.206, 0.8639, 0.8953], ["O", 0.1293, 0.767, 0.831], ["O", 0.9723, 0.0007, 0.9607], ["N", 0.6302, 0.366, 0.7278], ["O", 0.4551, 0.9631, 0.6329], ["O", 0.87, 0.836, 0.905], ["N", 0.5577, 0.7567, 0.9116], ["O", 0.1572, 0.3658, 0.965], ["Be", 0.7923, 0.5603, 0.8209], ["O", 0.2517, 0.9737, 0.8638], ["Be", 0.1498, 0.8291, 0.766], ["O", 0.2471, 0.9877, 0.6658], ["N", 0.2563, 0.6387, 0.7277], ["O", 0.6133, 0.0455, 0.7737], ["O", 0.329, 0.6555, 0.6329], ["O", 0.9594, 0.5665, 0.7165], ["O", 0.0851, 0.9215, 0.7556], ["Be", 0.5275, 0.9391, 0.8375], ["O", 0.2073, 0.243, 0.8056], ["O", 0.501, 0.1951, 0.6709], ["O", 0.6859, 0.3615, 0.6325], ["Be", 0.0088, 0.6505, 0.6404], ["N", 0.1481, 0.2446, 0.7443], ["O", 0.1399, 0.7844, 0.6269], ["O", 0.9111, 0.4566, 0.8726], ["O", 0.5897, 0.64, 0.696], ["N", 0.9902, 0.4875, 0.6334], ["O", 0.697, 0.869, 0.96], ["O", 0.6872, 0.7736, 0.8592], ["O", 0.708, 0.2431, 0.8274], ["Ga", 0.8164, 0.3723, 0.7194], ["O", 0.1951, 0.8148, 0.9627], ["Be", 0.8421, 0.0196, 0.9572], ["Ga", 0.5384, 0.065, 0.8895], ["O", 0.5257, 0.9142, 0.8698], ["Ga", 0.3444, 0.1658, 0.8617], ["Be", 0.8922, 0.8431, 0.6438], ["Ga", 0.6322, 0.6293, 0.775], ["Be", 0.1118, 0.6733, 0.9438], ["Be", 0.5673, 0.2348, 0.8379], ["N", 0.817, 0.0293, 0.7277], ["Ga", 0.7136, 0.7453, 0.9294], ["Be", 0.9495, 0.8228, 0.738], ["N", 0.8648, 0.6906, 0.6315], ["Ga", 0.6936, 0.5613, 0.7169], ["N", 0.9839, 0.2615, 0.8499], ["N", 0.5234, 0.0025, 0.9584], ["O", 0.2509, 0.5368, 0.8725], ["Ga", 0.1191, 0.5829, 0.6998], ["O", 0.3056, 0.8758, 0.7638], ["Be", 0.4794, 0.5035, 0.6796], ["Ga", 0.8614, 0.6143, 0.7735], ["N", 0.1195, 0.6859, 0.9103], ["N", 0.9463, 0.9691, 0.841], ["Ga", 0.4206, 0.5943, 0.8917], ["Be", 0.3427, 0.3235, 0.9068], ["N", 0.7873, 0.2487, 0.6893], ["N", 0.8577, 0.1602, 0.6343], ["O", 0.4253, 0.9705, 0.8209], ["N", 0.0861, 0.1318, 0.6825], ["N", 0.5027, 0.0274, 0.72], ["Be", 0.6835, 0.1242, 0.9435], ["O", 0.208, 0.0035, 0.8115], ["O", 0.9459, 0.36, 0.745], ["Be", 0.0536, 0.6494, 0.8093], ["O", 0.9883, 0.9876, 0.6284], ["Be", 0.6613, 0.6214, 0.8624], ["O", 0.7426, 0.4952, 0.9067], ["Be", 0.5132, 0.2953, 0.6473], ["Ga", 0.39, 0.8438, 0.7324], ["Ga", 0.816, 0.5117, 0.943], ["O", 0.387, 0.9552, 0.9115], ["Be", 0.4942, 0.3202, 0.9508], ["O", 0.7508, 0.5585, 0.8531], ["Be", 0.6371, 0.8717, 0.8807], ["N", 0.0256, 0.334, 0.9063], ["Ga", 0.2234, 0.1124, 0.7489], ["N", 0.6791, 0.4923, 0.7908], ["N", 0.8344, 0.6928, 0.9542], ["Be", 0.9521, 0.6828, 0.6951], ["N", 0.7899, 0.6926, 0.7459], ["O", 0.4325, 0.2381, 0.828], ["O", 0.5233, 0.7843, 0.7396], ["O", 0.7937, 0.0004, 0.8864]]}, "definitions": "The barrier for holes is the channel's valence edge less the insulator's, and that for electrons is the insulator's conduction edge less the channel's. By our own rule, the glass's valence edge passes over one filled level for every 20 anions, which in oxides usually puts it 0.2 to 0.7 eV under the highest, and with nitrogen can put it further. Its conduction edge passes over up to as many empty levels that are spread over fewer than ten atoms.", "run_times": ["r²SCAN and HSE06 on the channel's crystal (4 atoms): 11 s on 16 vCPUs (Intel Xeon).", "melt, quench and vibrations of the glass with PET-MAD, 6 runs (139 atoms): 2,991 to 3,067 s each on 4 vCPUs (AMD EPYC).", "r²SCAN relaxation of the glass in the DFT code, 6 runs (139 atoms): 211 to 377 s each on 16 vCPUs (AMD EPYC, Intel Xeon).", "levels of the glass in the DFT code, once with HSE06 and twice with dielectric-dependent PBE0, 6 runs (139 atoms): 405 to 695 s each on 16 vCPUs (AMD EPYC, Intel Xeon).", "melt and quench of the insulator on the channel with PET-MAD, 10 runs (325 atoms): 793 to 2,318 s each on 16 vCPUs (AMD EPYC, Intel Xeon).", "r²SCAN relaxation of the stack in the DFT code, 10 runs (415 atoms): 409 to 897 s each on 16 vCPUs (AMD EPYC, Intel Xeon)."]}